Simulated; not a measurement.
{"property": "formation energy of a vacancy, by several methods", "host": "Al2O3", "host_structure": "θ-phase", "defect": "neutral vacancy of O, on that one of its 3 unlike sites whose bonds in r²SCAN's perfect crystal are about Al 1.80, Al 1.94, Al 2.00, Al 2.00 Å", "charge": 0, "unpaired_electrons": 0, "definition": "The energy to take one atom of O out of the crystal and into half a free O₂ molecule in its triplet, which each method calculates in a box of 11 Å at Γ, with no empirical correction. The vacancy was relaxed from one slightly shaken start, and no other form or spin was sought. The neutral state needn't be the stable one.", "in_every_method": "The structures are r²SCAN's, in fixed supercells on the host's r²SCAN lattice, and the other methods' values are at those. A method shares the doubts of those that it builds on. There is no zero-point, thermal or spin–orbit term, and the two functionals have no added dispersion term. The values are for supercells with no spin polarisation, and a state with opposite moments on two parts of the defect can be lower.", "check_against_measurements": "The measured energies are few and unsure, and were converted to these references. Those of O vacancies are in MgO, SrO, BaO, Cu₂O and ThO₂, where ThO₂'s is of an ionised vacancy, and the methods agree far better with each other than with MgO's, BaO's and ThO₂'s. Those of F centres are in CsCl, CsBr and CsI.", "methods": [{"method": "r²SCAN", "program": "dft", "how": "Plane-wave PAW DFT at 520 eV, in 240 sites. The structures were relaxed with Γ alone, and the value is from single points with one mean-value k-point.", "known_error": "It missed 5 measured O vacancies by 0.98 eV on average (at worst 1.89 too low), and 3 F centres by 0.27.", "formation_energy_eV": 7.3}, {"method": "HSE06", "program": "dft", "how": "r²SCAN's value, plus the change from r²SCAN to HSE06 in self-consistent single points, in 100 sites at 520 eV with 2×2×2 k-points.", "known_error": "It missed 5 measured O vacancies by 1.25 eV on average (at worst 2.31 too low), and 3 F centres by 0.53.", "formation_energy_eV": 6.97}, {"method": "RPA+ on r²SCAN's orbitals", "program": "dft", "how": "r²SCAN's value, plus the change from r²SCAN to exact exchange with random-phase correlation and a local short-range correction, evaluated once on r²SCAN's orbitals. That is for the whole cell of 100 sites at 500 eV, without the cores' correlation, at the one k-point (½, ½, 0).", "known_error": "It missed 5 measured O vacancies by 0.90 eV on average (at worst 1.82 too low), and 3 F centres by 0.13.", "formation_energy_eV": 7.34, "each_run_with_its_scf": ["8.7 minutes on 32 vCPUs, with 18 GiB", "9.0 minutes on 32 vCPUs, with 17 GiB", "0.5 minutes on 32 vCPUs, with 3 GiB"]}, {"method": "RPA+ on HSE06's orbitals", "program": "dft", "how": "HSE06's value, plus the change from HSE06 to exact exchange with random-phase correlation and a local short-range correction, evaluated once on HSE06's orbitals. That is for the whole cell of 100 sites at 500 eV, without the cores' correlation, at the one k-point (½, ½, 0).", "known_error": "It missed 5 measured O vacancies by 0.86 eV on average (at worst 1.76 too low), and 3 F centres by 0.12.", "formation_energy_eV": 7.38, "each_run_with_its_scf": ["11.4 minutes on 32 vCPUs, with 27 GiB", "11.1 minutes on 32 vCPUs, with 27 GiB", "1.1 minutes on 32 vCPUs, with 3 GiB"]}, {"method": "CCSD(T) embedded in RPA+", "program": "dft", "how": "The value in RPA+ on HSE06's orbitals, plus the change when coupled cluster with singles, doubles and perturbative triples replaces it for 32 electrons on and around 4 O and 4 Al in the perfect crystal, and for the same region with its defect, in the same cell and at the same k-point. It keeps about 8 to 11 virtual natural orbitals for each occupied one, with an MP2 correction for more. The rest of the crystal stays in RPA+. The molecule is wholly in CCSD(T).", "known_error": "It missed 5 measured O vacancies by 0.84 eV on average (at worst 1.71 too low), and 3 F centres by 0.05. More virtual orbitals raised MgO's by 0.03 eV, but a Schottky pair's in NaCl by 0.27. No larger region was tried, and it could move a value by tenths of an eV.", "formation_energy_eV": 7.58, "each_run_with_its_scf_and_rpa": ["23.3 minutes on 32 vCPUs, with 27 GiB", "19.5 minutes on 32 vCPUs, with 27 GiB", "1.1 minutes on 32 vCPUs, with 3 GiB", "3.3 minutes on 32 vCPUs, with 8 GiB"]}], "warnings_in_those_runs": {"correlation_precision": "With these settings, the correlated method runs partly below double precision."}, "structures": {"about": "r²SCAN's places in the smaller cell, in Å, of the atoms near the change, in the perfect crystal and then with each defect. A star marks CCSD(T)'s region.", "unit_cell_ang": [[0.0, 2.909, 0.0], [-1.365, 0.0, 5.451], [5.903, -1.455, 0.0]], "supercell_ang": [[4.539, -7.273, 5.452], [-4.539, -7.273, -5.452], [2.729, 0.0, -10.903]], "atoms": ["O* 0.00 0.00 0.00 → absent", "Al* -1.29 0.00 1.25 → -1.14 0.00 1.15", "Al* 1.83 0.00 0.63 → 1.81 0.00 0.64", "Al* 0.16 -1.45 -1.36 → 0.15 -1.49 -1.38", "Al* 0.16 1.45 -1.36 → 0.15 1.49 -1.38", "O* 0.47 0.00 -2.50 → 0.45 0.00 -2.47", "O* 1.99 1.45 -0.73 → 1.96 1.44 -0.73", "O* 1.99 -1.45 -0.73 → 1.96 -1.44 -0.73", "O 1.52 -1.45 1.77 → 1.52 -1.47 1.77", "O 1.52 1.45 1.77 → 1.52 1.46 1.77", "O -1.68 -1.45 -1.69 → -1.68 -1.46 -1.70", "O -1.68 1.45 -1.69 → -1.68 1.46 -1.70", "O -2.23 1.45 0.96 → -2.21 1.43 0.95", "O -2.23 -1.45 0.96 → -2.21 -1.43 0.95", "O 0.00 2.91 0.00 → 0.00 2.92 -0.01", "O 0.00 -2.91 0.00 → 0.00 -2.93 -0.01", "O -0.89 0.00 2.95 → -0.88 0.00 2.94", "Al -2.62 0.00 -1.98 → -2.61 0.00 -1.98"]}, "run_times": ["r²SCAN relaxation of the crystal, in the DFT code (10 atoms): 22 s on 16 vCPUs (AMD EPYC).", "r²SCAN relaxation, in the DFT code, 3 runs (2 to 239 atoms): 8 to 25 s each on 16 vCPUs (AMD EPYC).", "r²SCAN single point, in the DFT code, 5 runs (2 to 240 atoms): 11 to 25 s each on 16 vCPUs (AMD EPYC).", "HSE06 single point, in the DFT code, 3 runs (2 to 100 atoms): 15 to 67 s each on 16 vCPUs (AMD EPYC).", "RPA+ single point on r²SCAN's orbitals, in the DFT code, 2 runs (99 to 100 atoms): 525 to 540 s each on 32 vCPUs (AMD EPYC).", "RPA+ single point, in the DFT code, 2 runs (2 atoms): 34 to 67 s each on 32 vCPUs (Intel Xeon).", "RPA+ single point on HSE06's orbitals, in the DFT code, 2 runs (99 to 100 atoms): 666 to 684 s each on 32 vCPUs (AMD EPYC).", "CCSD(T) within RPA+ single point on HSE06's orbitals, in the DFT code, 2 runs (99 to 100 atoms): 1,171 to 1,400 s each on 32 vCPUs (AMD EPYC).", "CCSD(T) within RPA+ single point, in the DFT code (2 atoms): 201 s on 32 vCPUs (Intel Xeon)."]}